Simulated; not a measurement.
{"formula": "CaIn2Te4", "space_group": "I422", "property": "orbital make-up of the electronic states", "method": {"name": "r²SCAN+rVV10, with Löwdin's projections of the states", "program": "our DFT code", "known_error": "In our tests on 61 crystals, our DFT code and VASP agreed within 0.05 eV on a centre and 1 point on a share nine times in ten, but another choice of orbitals often changes a share by 10 to 60% of itself, and typically moves a centre by 0.1 eV, or by 0.3 for an early metal's d and 0.7 for a metal's p."}, "notes": ["Our DFT code projects the states on free atoms' orbitals, made orthogonal by Löwdin's method, and our own script averages over energy, so counts and shares are approximate.", "A shell's centre is the mean energy of the middle 80% of its filled states, over all its element's atoms, and its marks are the means around their 10% and 90% points. Its count includes its share of the bonds, so a formally empty shell has one too.", "Energies are from the valence-band top, and states are counted down to −17 eV. A shell may have gaps between its marks, so its centre is a mean and needn't be a level. Weight in a distant band can pull a mark far out, and the centre too.", "The shares of the highest filled and the lowest empty state are means over any states that are degenerate with them. Those within 0.3 eV can differ, since a flatter band nearby can outweigh that state.", "The rest of the states lies in shells that aren't named, such as most elements' outer s, or in no orbital, as between the atoms. Most metals' empty p shells aren't projected on, so their neighbours' counts and shares take in part of that weight.", "The empty d shell of Ca is projected on for the shares, and not for the counts.", "The d shell of Ca is wide enough to take in part of the neighbours' states, so its weight in the filled states can be too high.", "These states are calculated without spin–orbit coupling, which would split In 5p and Te 5p.", "The remaining notes are on the crystal's structure and ground state.", "Without spin–orbit coupling, a narrow gap in r²SCAN+rVV10 of a compound of Sb, Te, Hg or Tl can be too wide as well as too narrow.", "With spin–orbit coupling a gap in r²SCAN+rVV10 is usually too narrow, so it needn't be nearer the real one than the gap without."], "values": {"filled_shells": {"In 5s": {"electrons_per_atom": 1.1, "centre_eV": -5.7, "lower_mark_eV": -11.2, "upper_mark_eV": -2.7}, "In 5p": {"electrons_per_atom": 1.8, "centre_eV": null, "lower_mark_eV": null, "upper_mark_eV": -1.1}, "Te 5s": {"electrons_per_atom": 1.8, "centre_eV": -10.49, "lower_mark_eV": -11.5, "upper_mark_eV": -6.7}, "Te 5p": {"electrons_per_atom": 4.6, "centre_eV": -1.93, "lower_mark_eV": -4.5, "upper_mark_eV": -0.5}}, "shares_within_0.3_eV_of_the_valence_band_top_percent": {"Te 5p": 89, "Ca 3d": 4, "In 5p": 4, "In 5s": 1, "Te 5s": 1, "the rest": 1}, "shares_within_0.3_eV_of_the_conduction_band_bottom_percent": {"In 5s": 48, "Te 5p": 38, "Ca 3d": 7, "In 5p": 2, "the rest": 5}, "shares_of_the_highest_filled_state_percent": {"Te 5p": 93, "Ca 3d": 4, "In 5p": 1, "Te 5s": 1, "In 5s": 1, "the rest": 1}, "shares_of_the_lowest_empty_state_percent": {"In 5s": 53, "Te 5p": 35, "Ca 3d": 7, "the rest": 5}}, "structure": {"cell": {"a": 8.174, "c": 7.059}, "sites": [["Ca", "2a", 0, 0, 0], ["In", "4c", 0, 0.5, 0], ["Te", "8j", 0.3109, 0.8109, 0.25]], "relaxed_in": "r²SCAN+rVV10", "starting_structure": "a calculated one from the Materials Project"}, "ground_state": {"method": "r²SCAN+rVV10", "program": "our DFT code", "energy_above_hull_meV_per_atom": 65, "magnetic_order": "none"}, "notes_on_the_results": {"notes": ["Part of In 5p lies far down, among the s bands, which pull its lower mark down to −10.8 eV, and can pull its centre too, which comes out at −4.75 eV, so neither is given as a value.", "The remaining notes are on the crystal's structure and ground state.", "Another structure of this formula, one built by analogy with a form of SrIn₂Te₄, in space group Cccm, lies 31 meV per atom below the crystal."]}, "run_times": {"this_property": ["Our DFT code, r²SCAN+rVV10 single point with density of states, 2 runs (7 atoms, 5×5×5 k-mesh, 11×11×11 k-mesh for the density of states): 27 to 32 s each on 16 vCPUs (AMD EPYC).", "Of these, the runs added for the analysis of the shells (methods run: r²SCAN+rVV10) used 8.5 vCPU-minutes.", "Of these, the runs added for the analysis of the band edges (methods run: r²SCAN+rVV10) used 7.2 vCPU-minutes.", "A calculation may also rest on runs that weren't added for it."]}}